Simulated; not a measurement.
{"formula": "RhCu3Zn6", "space_group": "P2_1/m", "property": "orbital make-up of the electronic states", "method": {"name": "r²SCAN, with Löwdin's projections of the states", "program": "our DFT code", "known_error": "In our tests on 61 crystals, our DFT code and VASP agreed within 0.05 eV on a centre and 1 point on a share nine times in ten, but another choice of orbitals often changes a share by 10 to 60% of itself, and typically moves a centre by 0.1 eV, or by 0.3 for an early metal's d and 0.7 for a metal's p."}, "notes": ["Our DFT code projects the states on free atoms' orbitals, made orthogonal by Löwdin's method, and our own script averages over energy, so counts and shares are approximate.", "A shell's centre is the mean energy of the middle 80% of its filled states, over all its element's atoms, and its marks are the means around their 10% and 90% points. Its count includes its share of the bonds, so a formally empty shell has one too.", "In our tests against measurement (in arXiv:1505.05245 and arXiv:2007.11150), r²SCAN put the d states of Zn and Cd 1.6 to 3.2 eV too high.", "Energies are from the Fermi level, and states are counted down to −12 eV, or −17 for Zn 3d. A shell may have gaps between its marks, so its centre is a mean and needn't be a level. Weight in a distant band can pull a mark far out, and the centre too.", "Densities of states are of both spins, and are converged to about 5%, except beside narrow peaks and in dips. Those at the Fermi level are averaged over about 0.1 eV, so beside a steep edge they take in its tail."], "caution": "Some of these results are doubtful; see the notes after them.", "values": {"filled_shells": {"Rh 4d": {"electrons_per_atom": 8.8, "centre_eV": -2.39, "lower_mark_eV": -5.0, "upper_mark_eV": -0.9}, "Cu 3d": {"electrons_per_atom": 9.8, "centre_eV": -3.44, "lower_mark_eV": -4.6, "upper_mark_eV": -2.6}, "Zn 3d": {"electrons_per_atom": 10.0, "centre_eV": -7.71, "lower_mark_eV": -8.3, "upper_mark_eV": -7.1}}, "states_at_the_fermi_level_per_eV_per_atom": 0.26, "mean_states_per_eV_per_atom_in_ranges_from_the_fermi_level": {"−1.5 to 0 eV": 0.38, "−0.3 to 0 eV": 0.28, "0 to 0.3 eV": 0.23, "0 to 1.5 eV": 0.23}, "shares_at_the_fermi_level_percent": {"Rh 4d": 18, "Cu 3d": 7, "Zn 3d": 2, "the rest": 73}, "states_at_the_fermi_level_per_eV_per_atom_of_its_element": {"Rh 4d": 0.47, "Cu 3d": 0.063, "Zn 3d": 0.008}}, "structure": {"cell": {"a": 7.807, "b": 3.9, "c": 8.537, "beta": 96.07}, "sites": [["Rh", "2e", 0.0633, 0.25, 0.3899], ["Cu", "2e", 0.2514, 0.25, 0.0119], ["Cu", "2e", 0.4436, 0.25, 0.5954], ["Cu", "2e", 0.6548, 0.25, 0.1931], ["Zn", "2e", 0.1503, 0.25, 0.7021], ["Zn", "2e", 0.371, 0.25, 0.3036], ["Zn", "2e", 0.538, 0.25, 0.8984], ["Zn", "2e", 0.7511, 0.25, 0.4894], ["Zn", "2e", 0.843, 0.25, 0.7953], ["Zn", "2e", 0.9452, 0.25, 0.0958]], "relaxed_in": "r²SCAN", "starting_structure": "a calculated one from the Alexandria database"}, "ground_state": {"method": "r²SCAN", "program": "our DFT code", "energy_above_hull_meV_per_atom": 45, "magnetic_order": "none"}, "notes_on_the_results": {"notes": ["Within 1.5 eV of the Fermi level the density of states, per eV and atom and averaged over about 0.1 eV, is highest (0.52) at −1.30 eV. Within 1.5 eV of the Fermi level it is lowest (0.19) at +1.20 eV.", "The rest of the states lies in shells that aren't named, such as most elements' outer s, or in no orbital, as between the atoms. At the Fermi level it is so large that the named shells are a poor description. Most metals' empty p shells aren't projected on, so their neighbours' counts and shares take in part of that weight.", "The remaining notes are on the crystal's structure and ground state.", "Started from a learned potential's guess instead, DFT relaxes the crystal into another form, with space group P2_1/m and 12.87 Å³ per atom, which is 21 meV per atom lower, and which the energy above the hull doesn't count."]}, "run_times": {"this_property": ["Our DFT code, r²SCAN single point with density of states (20 atoms, 225 k-points, 1,224-point k-mesh for the density of states): 2.6 min on 16 vCPUs (Intel Xeon)."]}}